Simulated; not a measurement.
{"formula": "C12H9Cl4N2O2", "space_group": "P-1", "property": "effective masses", "method": {"name": "r²SCAN+rVV10 without spin–orbit coupling or phonons, as the bare bands' conductivity masses, averaged over each edge's carriers at 300 K", "program": "The DFT code and BoltzTraP2 26.3.1"}, "notes": ["A carrier's mass is the harmonic mean over directions.", "The distance to the next band is the least at one k-point, among the states within 0.1 eV of the edge.", "A density-of-states mass gives the effective density of states at 300 K, and can lie under the conductivity mass where a band isn't parabolic.", "Values are capped at 50 mₑ. A heavier mass is only rough, and the interpolation's noise can make it far too light.", "Coordinates of k are in the reciprocal axes of the conventional cell."], "caution": "The crystal's structure or ground state is in some doubt; see the notes after the results.", "structure": {"cell": {"a": 6.943, "b": 9.441, "c": 10.986, "alpha": 106.99, "beta": 89.33, "gamma": 109.43}, "sites": [["C", "2i", 0.0112, 0.1918, 0.4607], ["C", "2i", 0.0349, 0.5702, 0.3419], ["C", "2i", 0.1392, 0.2526, 0.573], ["C", "2i", 0.1433, 0.7515, 0.5534], ["C", "2i", 0.1747, 0.6325, 0.4511], ["C", "2i", 0.2487, 0.4376, 0.7867], ["C", "2i", 0.2649, 0.0595, 0.9769], ["C", "2i", 0.2812, 0.9087, 0.9731], ["C", "2i", 0.2945, 0.1803, 0.0881], ["C", "2i", 0.31, 0.8921, 0.0986], ["C", "2i", 0.3505, 0.1701, 0.2111], ["C", "2i", 0.3432, 0.0142, 0.2095], ["H", "2i", 0.0385, 0.1014, 0.3835], ["H", "2i", 0.0375, 0.4722, 0.2615], ["H", "2i", 0.1659, 0.3895, 0.8586], ["H", "2i", 0.2376, 0.7953, 0.6435], ["H", "2i", 0.2651, 0.2149, 0.5887], ["H", "2i", 0.29, 0.5652, 0.8176], ["H", "2i", 0.337, 0.4807, 0.3908], ["H", "2i", 0.384, 0.4039, 0.7701], ["H", "2i", 0.4289, 0.628, 0.5387], ["O", "2i", 0.2648, 0.8017, 0.8712], ["O", "2i", 0.3868, 0.2838, 0.3117], ["N", "2i", 0.1139, 0.371, 0.6671], ["N", "2i", 0.3299, 0.5786, 0.458], ["Cl", "2i", 0.1962, 0.0751, 0.8333], ["Cl", "2i", 0.2617, 0.353, 0.0884], ["Cl", "2i", 0.2883, 0.706, 0.1], ["Cl", "2i", 0.3659, 0.9862, 0.3562]], "relaxed_in": "r²SCAN+rVV10", "starting_structure": "a measured one from the Crystallography Open Database"}, "values": {"electron_mass_mₑ": 10, "electron_masses_by_direction_mₑ": {"at 9° from a": 4.7, "at 14° from [110]": 15, "at 3° from the normal to the ab plane": "over 50"}, "electron_density_of_states_mass_mₑ": 6.7, "effective_density_of_conduction_states_at_300_K_per_cm3": 4.3e+20, "conduction_bottom_at": "zone-boundary point k = (0.5, −0.5, 0)", "distance_to_the_next_conduction_band_eV": 0.82, "hole_mass_mₑ": 50, "hole_masses_by_direction_mₑ": {"at 12° from [10−1]": 31, "at 11° from b": 45, "at 31° from [101]": "over 50"}, "hole_density_of_states_mass_mₑ": 13, "effective_density_of_valence_states_at_300_K_per_cm3": 1.2e+21, "valence_top_at": "zone-boundary point k = (0.5, 0, 0)", "distance_to_the_next_valence_band_eV": 0.76}, "ground_state": {"method": "r²SCAN+rVV10", "program": "dft", "energy_above_hull_meV_per_atom": 302, "magnetic_order": "none"}, "notes_on_the_results": {"notes": ["Electrons, whose edge lies at the zone-boundary point k = (0.5, −0.5, 0): 4.71 mₑ at 9° from a, 14.9 at 14° from [110] and 130 at 3° from the normal to the ab plane, with a harmonic mean of 10.4. Their density-of-states mass, with all bands and valleys, is 6.69 mₑ. At the edge's own wavevector, the next band lies 0.91 eV higher. Among the states within 0.1 eV of the edge, that vertical distance falls to about 0.82 eV.", "Holes, whose edge lies at the zone-boundary point k = (0.5, 0, 0): 30.8 mₑ at 12° from [10−1], 45.1 at 11° from b and 180 at 31° from [101], with a harmonic mean of 49.8. Their density-of-states mass, with all bands and valleys, is 12.9 mₑ. At the edge's own wavevector, the next band lies 0.98 eV lower. Among the states within 0.1 eV of the edge, that vertical distance falls to about 0.76 eV.", "The remaining notes are on the crystal's structure and ground state.", "Its volume ends 5% smaller than in the measured structure from which it began. The calculation leaves out thermal and zero-point expansion.", "In our tests on crystals of molecules, so narrow a gap in r²SCAN+rVV10 was typically 25 to 40% narrower than HSE06's, which may itself be too narrow."], "on_the_method": {"known_error": "We have no test on crystals of molecules or on bands as narrow as its electrons' and holes', whose masses depend strongly on the functional, and whose real carriers often hop as small polarons."}}, "run_times": {"this_property": ["r²SCAN+rVV10 single point with band energies, 4 runs (58 atoms, 48 k-points): from 30 s (bands at 111 k-points) to 81 s (bands at 320 k-points) on 16 vCPUs, summing to 3.2 min.", "BoltzTraP2, band interpolation and Boltzmann transport (58 atoms, 2 bands, 121 irreducible k-points): 2 s on 4 vCPUs (AMD EPYC).", "Together these used 52 vCPU-minutes."]}}